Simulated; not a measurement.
{"formula": "NaAsS2", "space_group": "P2_1/c", "property": "relaxed structure and ground state", "method": {"name": "r²SCAN+D3", "program": "dft", "in_general": "The crystal is relaxed with density functional theory in a plane-wave PAW code, using r²SCAN+D3, with spin. That is r²SCAN, a meta-GGA functional, with the D3(BJ) correction for dispersion forces. DFT starts from a learned potential's guess (PET-MAD or PET-OMat) where that lies near the starting structure, and from the starting structure too where the guess goes far. A few collinear magnetic orders are tried wherever a moment survives, and the relaxation keeps the starting symmetry unless such an order lowers it. All this is at 0 K, for perfectly ordered crystals, without zero-point energy, spin–orbit coupling or a Hubbard U. D3 adds an attraction between pairs of atoms, whose strength goes by their elements and their numbers of neighbours. It is used with Becke–Johnson damping and without its three-body term. D4 has one, but its pair terms differ too, since they depend on charges and have other fitted numbers. In the binding between layers, chains or molecules, that difference outweighed the triples in about half of 38 crystals that we compared. For some elements the pairs' strength can change abruptly with the number of neighbours, which put steps of up to 75 meV per atom in the energies of their measured crystals as we scaled the cells. Such steps turned up with Cr, Mn, Fe, Co, Ni, Ge, Mo, Tc, Ru, Pd, In, Sn, W, Re, Tl and Pb, though seldom with some of them."}, "structure": {"cell": {"a": 5.764, "b": 11.269, "c": 5.551, "beta": 92.3}, "sites": [["Na", "4e", 0.0088, 0.1245, 0.2693], ["As", "4e", 0.4568, 0.142, 0.7709], ["S", "4e", 0.0812, 0.1243, 0.7736], ["S", "4e", 0.48, 0.6582, 0.1418]], "relaxed_in": "r²SCAN+D3", "starting_structure": "a measured one from the Crystallography Open Database", "before_relaxation": {"space_group": "P2_1/c", "cell": {"a": 5.859, "b": 11.291, "c": 5.569, "beta": 92.95}, "sites": [["Na", "4e", 0.0095, 0.1246, 0.2687], ["As", "4e", 0.4606, 0.1416, 0.7779], ["S", "4e", 0.0922, 0.1242, 0.7753], ["S", "4e", 0.4768, 0.6607, 0.1303]]}}, "values": {"volume_Å3_per_atom": 22.52, "density_g_per_cm3": 2.99, "formation_energy_eV_per_atom": -0.731, "band_gap_eV": 1.54, "least_direct_gap_eV": 1.67, "magnetic_order": "none"}, "measured": ["Measured at an unlisted temperature: a = 5.859 Å, b = 11.291 Å, c = 5.569 Å and β = 92.95° (Palazzi and Jaulmes, Acta Crystallographica B 33, 908, 1977; COD 2107325). The relaxed volume is 2.1% smaller. In the measured cell, the relaxed fractional coordinates put every atom within 0.08 Å of its measured place."], "notes_on_the_results": {"notes": ["Relaxed NaAsS₂: space group P2_1/c, 16 atoms in the primitive cell, 22.52 Å³ per atom, 2.99 g/cm³", "Neighbours: Na has 6 S at 2.80 to 2.99 Å [NaS₆ octahedron, angles 74 to 111°]. As has 3 S (1 at 2.17, 1 at 2.33 and 1 at 2.34 Å) [AsS₃ trigonal pyramid]. S1 has 1 As at 2.17 Å and 4 Na (1 at 2.80, 1 at 2.81 and 2 at 2.86 Å). S2 has 2 As at 2.33 and 2.34 Å (104° apart) and 2 Na at 2.90 and 2.99 Å. The shortest Na–Na distance is 3.80 Å.", "DFT ends in this structure both from the starting structure and from a learned potential's guess.", "Formation energy: −0.731 eV per atom, from bcc Na (space group Im-3m), grey As (space group R-3m) and orthorhombic S₈ (space group Fddd).", "Magnetism: no moments survive from a start with parallel spins.", "Band gap (r²SCAN+D3): 1.54 eV, indirect, from a point near k = (0.28, 0, −0.25) to the zone-boundary point k = (0.5, 0, 0). The least direct gap is 1.67 eV, at the zone-boundary point k = (0.5, 0, 0). Here k is in the reciprocal axes of the conventional cell."]}, "run_times": {"this_calculation": ["r²SCAN+D3 single point, 2 runs (16 atoms, 24 k-points, spin-polarised): 26 to 27 s each on 4 vCPUs (Intel Xeon).", "r²SCAN+D3 single point (16 atoms, 112 k-points): 10 s on 16 vCPUs (Intel Xeon).", "r²SCAN+D3 relaxation (16 atoms, 24 k-points, 8 steps): 10 s on 16 vCPUs (Intel Xeon).", "r²SCAN+D3 relaxation (16 atoms, 16 k-points, 6 steps): 21 s on 4 vCPUs (Intel Xeon).", "r²SCAN+D3 single point with band energies (16 atoms, 24 k-points, bands at 77 k-points): 13 s on 16 vCPUs (Intel Xeon).", "r²SCAN+D3 single point with band energies, 2 runs (16 atoms, 24 k-points): 17 s (bands at 25 k-points) and 20 s (bands at 10 k-points) on 4 vCPUs (Intel Xeon).", "s-dftd3, D3 dispersion energies at several volumes (16 atoms): 1 s on 4 vCPUs (AMD EPYC).", "Together these used 16 vCPU-minutes."]}}